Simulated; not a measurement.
{"formula": "In2WO6", "space_group": "P2_12_12_1", "property": "refractive index and optical absorption", "method": {"name": "r²SCAN by independent particles, moved to HSE06's gap, without excitons, local fields, phonons or spin–orbit coupling", "program": "dft", "known_error": "In our tests on 54 crystals with direct gaps over 1.2 eV, it missed the refractive index measured below the gap by 3% on average, while Abbe numbers were about a quarter too high, and absorption near the edge was often only half the measured."}, "notes": ["If p, d or f levels of W form a band edge, spin–orbit coupling mixes them, which can brighten a weak or forbidden transition, though not one that parity forbids.", "The onsets share the error of HSE06's gap. In our tests on 35 oxides of early transition metals to which it gave over 4 eV, HSE06's gap was always wider than the measured one, mostly an edge of absorption, by 1.0 eV on average.", "Coordinates of k are in the reciprocal axes of the conventional cell.", "The remaining notes are on the crystal's structure and ground state.", "In a wide-gap oxide of Ti, V, Nb, Ta, Mo or W, the gap in r²SCAN is typically 0 to 15% below the measured edge of absorption, by our tests."], "caution": "Some of these results are doubtful; see the notes after them.", "values": {"refractive_index_at_long_wavelengths": 2.17, "electronic_permittivity": 4.71, "refractive_index_at_589_nm": 2.25, "refractive_index_at_589_nm_by_polarisation": {"along a": 2.22, "along b": 2.26, "along c": 2.26}, "birefringence_at_long_wavelengths": 0.039, "birefringence_at_589_nm": 0.038, "abbe_number": 21, "onset_of_direct_absorption_at_1_per_μm_eV": 4.32, "onset_above_band_gap_eV": 0.14, "onset_of_direct_absorption_at_10_per_μm_eV": 4.63, "direct_absorption_at_589_nm_per_μm": 0, "efficiency_of_an_ideal_solar_cell_0.5_μm_thick_by_direct_absorption_percent": 0.0}, "structure": {"cell": {"a": 4.828, "b": 8.878, "c": 10.363}, "sites": [["In", "4a", -0.0041, 0.1851, 0.3491], ["In", "4a", 0.0015, 0.6425, 0.5953], ["W", "4a", 0.001, 0.5048, 0.873], ["O", "4a", 0.2216, 0.8436, 0.5556], ["O", "4a", 0.2212, 0.9917, 0.7809], ["O", "4a", 0.2121, 0.5196, 0.0308], ["O", "4a", 0.2293, 0.6432, 0.784], ["O", "4a", 0.2243, 0.1534, 0.5491], ["O", "4a", 0.2684, 0.6629, 0.3168]], "relaxed_in": "r²SCAN", "starting_structure": "a calculated one from the Materials Project"}, "ground_state": {"method": "r²SCAN", "program": "dft", "energy_above_hull_meV_per_atom": 15, "magnetic_order": "none"}, "notes_on_the_results": {"notes": ["Every transition is moved up by 1.01 eV, which makes the least direct gap 4.20 eV, as in HSE06. That is also its band gap, to within 0.02 eV.", "The transition across r²SCAN's least direct gap, at a point near k = (0.21, 0, 0), is forbidden or nearly so: its Kane energy 2|p|²/m is under 0.01 eV. The first transition at that point whose mean Kane energy is 1 eV or more lies 1.14 eV higher.", "The polarisations' onsets lie close together: their spread, from where one reaches 1 per μm to where all do, is 0.04 eV.", "Up to 11 eV, the mean ε₂, smoothed by 0.1 eV, has a peak of 9.9 at 5.6 eV.", "Spin–orbit coupling, which is left out, narrows the least direct gap by 0.08 eV, and may move the onsets by as much.", "The remaining notes are on the crystal's structure and ground state.", "The crystal lies 15 meV per atom above another structure of this formula, one built by analogy with a form of Fe₂WO₆, in space group Pbcn."]}, "run_times": {"this_property": ["HSE06 single point with band energies (36 atoms, 16 k-points, bands at 6 k-points): 67 s on 16 vCPUs (AMD EPYC).", "r²SCAN single point with independent-particle optics (36 atoms, 40 k-points, 20-point k-mesh for the optics, 272 bands, k·p interpolation between the k-points): 3.4 min on 4 vCPUs (AMD EPYC).", "r²SCAN single point with independent-particle optics (36 atoms, 40 k-points, 1 k-point for the optics, 74 empty bands): 84 s on 4 vCPUs (AMD EPYC).", "Together these used 37 vCPU-minutes."]}}